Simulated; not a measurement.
{"material": "amorphous Fe₆₆B₁₈Hf₁₆", "nominal_atomic_percent": {"B": 18.0, "Fe": 66.0, "Hf": 16.0}, "how_its_cells_were_made": "The learned potential PET-OMat-S 1.0 cooled 4 melts of about 100 atoms (starting temperature 3600 to 3800 K) at 100 to 110 K/ps, with its pressure corrected to DFT's, to 45% of their starting temperature, and then to 300 K in a few ps. VASP, in r²SCAN at one k-point, with collinear spin from a ferromagnetic start, then relaxed each glass's atoms and volume at 0 K. So fast a quench leaves more disorder than a real glass has, and the composition may really crystallise or unmix.", "cell": "Number 3 of 4. One cell's values scatter about the glass's.", "atoms_in_the_cell": {"B": 18, "Fe": 66, "Hf": 16}, "structure": {"method": "A learned potential's quench, relaxed in r²SCAN by VASP.", "cubic_cell_side_angstrom": 10.677, "positions_angstrom": {"B": [[1.54, 7.52, 7.43], [5.33, 5.01, 3.33], [0.48, 5.98, 1.75], [4.06, 8.21, 1.68], [7.51, 5.17, 6.22], [6.24, 10.37, 4.33], [9.09, 8.19, 0.83], [9.76, 9.5, 8.34], [3.05, 10.11, 4.56], [8.74, 6.42, 6.81], [8.56, 0.71, 2.26], [8.14, 3.66, 2.16], [4.2, 7.09, 0.2], [2.75, 4.78, 9.12], [6.36, 10.59, 0.37], [2.34, 0.32, 1.36], [1.36, 9.91, 0.32], [9.43, 0.78, 0.56]], "Fe": [[4.66, 2.83, 3.42], [3.68, 6.72, 3.88], [2.86, 6.37, 6.36], [5.46, 1.56, 10.41], [8.18, 5.22, 8.35], [2.11, 0.06, 6.81], [0.81, 1.37, 0.49], [6.84, 8.67, 5.32], [6.63, 6.75, 7.28], [3.34, 4.58, 2.64], [0.1, 0.6, 8.85], [1.71, 1.95, 2.83], [7.12, 3.16, 9.49], [0.58, 7.81, 0.67], [7.39, 5.71, 2.46], [6.13, 4.21, 7.71], [10.2, 4.28, 8.75], [3.34, 8.95, 7.73], [4.38, 10.43, 1.12], [3.7, 0.65, 3.12], [1.61, 3.22, 9.8], [6.3, 0.58, 2.42], [1.19, 7.0, 3.53], [4.69, 10.19, 5.79], [4.31, 5.7, 8.17], [9.67, 7.19, 2.53], [6.0, 1.66, 4.91], [9.71, 0.26, 6.6], [9.8, 4.66, 6.3], [9.88, 8.65, 4.63], [1.25, 9.11, 9.02], [9.99, 9.6, 10.34], [7.63, 8.36, 9.46], [8.42, 6.68, 4.83], [3.11, 8.85, 10.61], [8.47, 10.63, 4.29], [3.58, 5.03, 0.29], [0.13, 6.77, 5.91], [4.48, 3.45, 9.49], [6.14, 9.27, 7.56], [2.46, 9.15, 2.67], [5.19, 6.48, 1.93], [9.6, 2.43, 9.9], [3.3, 2.41, 1.07], [1.09, 5.49, 10.42], [4.96, 7.79, 9.0], [4.75, 7.64, 6.1], [0.99, 10.45, 4.7], [7.84, 2.17, 3.47], [8.59, 8.54, 6.9], [1.19, 3.97, 1.63], [7.71, 1.94, 0.81], [2.51, 6.97, 9.28], [2.53, 6.68, 1.53], [0.42, 9.09, 6.8], [5.15, 10.07, 9.46], [7.18, 4.18, 4.37], [9.86, 2.45, 1.84], [6.11, 6.6, 4.39], [2.3, 8.41, 5.33], [4.75, 8.9, 3.65], [3.14, 3.57, 7.41], [8.06, 9.97, 0.92], [7.25, 0.17, 6.26], [5.84, 8.52, 0.61], [1.35, 5.28, 7.73]], "Hf": [[3.11, 1.86, 5.3], [10.55, 10.02, 2.29], [9.78, 4.79, 3.49], [5.85, 3.69, 1.37], [0.74, 2.49, 7.22], [4.82, 4.62, 5.63], [1.72, 4.49, 4.94], [10.3, 1.99, 4.47], [8.14, 2.69, 6.75], [7.86, 0.36, 9.04], [7.42, 8.42, 2.76], [5.28, 1.59, 7.62], [2.83, 0.76, 9.48], [9.17, 5.06, 0.49], [6.33, 5.95, 10.13], [10.15, 7.07, 8.77]]}}, "density": {"method": "The volume that VASP's r²SCAN gave after the learned potential's quench.", "known_error": "Against 31 measured amorphous metals it was 3% high on average, and its root-mean-square error in a change was 9%.", "g_per_cm3": 9.19}}